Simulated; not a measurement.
{"formula": "NaBaBi", "space_group": "P-62m", "property": "lattice thermal conductivity", "of": {"temperature_K": 600}, "method": {"name": "the phonons' Boltzmann equation with three-phonon, four-phonon and isotope scattering, and wave-like tunnelling between branches, on forces from r²SCAN+rVV10", "program": "The DFT code, phono3py 4.13 and FourPhonon 1.3, with our own scripts for the force constants", "known_error": "In our test of r²SCAN near 300 K on 44 crystals that are bonded in three dimensions, it lay typically 13% above single crystals' measured values and 50% above polycrystals', and one in ten was off by a factor of 2."}, "notes": ["The conductivity is a mean over directions, for the perfect lattice as it is at 0 K, whether or not that survives to this temperature.", "The force constants were fitted to the forces in 100 randomly displaced supercells, with Born charges found by perturbation theory with r²SCAN.", "The strongest bonds set the cubic forces' share, which says little of a loosely held atom.", "The carriers' medians are weighted by the heat that each mode carries, and that of the free path needn't be the product of the other two. These medians follow whichever modes still carry the heat, so more scattering can raise them.", "Branches are counted from the lowest at each wavevector.", "The phonons' mesh has 1,053 wavevectors, and a listed mode's share of the heat is that of all its equivalent wavevectors together. The modes nearest Γ also stand for the longer waves that the mesh misses, so their shares, and those of the lowest frequencies, depend on the mesh. The four-phonon rates are sampled at random, so the lifetime and share of a mode that is scattered mostly that way can be far off.", "Tunnelling between branches is in the conductivity, and is left out of the shares of the heat and of the medians.", "An element's sites are numbered in the order in which the structure lists them.", "Wavevectors q are in the reciprocal axes of the conventional cell.", "The vibrations are calculated without spin–orbit coupling, which can shift them with such heavy atoms.", "The remaining notes are on the crystal's structure and ground state.", "The ground state's two gaps alone don't show whether spin–orbit coupling has inverted the bands.", "Without spin–orbit coupling, the gap in r²SCAN+rVV10 of a compound of Pb, Bi or Po can be far wider than the real one, as it is in PbTe and Bi₂Te₃.", "With spin–orbit coupling a gap in r²SCAN+rVV10 is usually too narrow, unless the bands are inverted, so it needn't be nearer the real one than the gap without."], "values": {"conductivity_W_per_m_K": 0.93, "conductivity_by_axis_W_per_m_K": {"a": 0.83, "b": 0.83, "c": 1.1}, "isotopically_pure_conductivity_W_per_m_K": 0.93, "conductivity_in_100_nm_grains_W_per_m_K": 0.77, "conductivity_by_axis_within_one_100_nm_grain_W_per_m_K": {"a": 0.69, "b": 0.69, "c": 0.93}, "frequency_below_which_heat_is_carried_in_100_nm_grains_cm-1": {"50%": 40, "90%": 63}, "percent_of_heat_by_the_lowest_three_branches_in_100_nm_grains": 66, "lattice_thermal_diffusivity_mm2_per_s": 0.82, "isochoric_heat_capacity_MJ_per_m3_K": 1.13, "heat_carriers": {"median_free_path_nm": 12, "median_speed_km_per_s": 1.5, "median_lifetime_ps": 8.6, "percent_of_heat_capacity_that_carries_half_the_heat": 2.2}, "frequency_below_which_heat_is_carried_cm-1": {"50%": 35, "90%": 61}, "percent_of_heat_by_frequency_cm-1": {"0 to 10": 2, "10 to 20": 19, "20 to 30": 17, "30 to 40": 18, "40 to 50": 18, "50 to 60": 14, "60 to 70": 5, "70 to 80": 2, "over 80": 4}, "percent_of_heat_by_branch": {"1": 22, "2": 21, "3": 28, "4": 6, "5": 5, "6": 6, "7 to 27": 13}, "modes_that_carry_the_most_heat": [{"branch": 3, "at": "q = (1/9, 0, 0)", "equivalent_wavevectors": 6, "frequency_cm-1": 14, "speed_km_per_s": 2.8, "lifetime_ps": 36, "percent_of_heat": 4.1}, {"branch": 1, "at": "q = (1/9, 0, 1/13)", "equivalent_wavevectors": 12, "frequency_cm-1": 12, "speed_km_per_s": 1.6, "lifetime_ps": 55, "percent_of_heat": 4.0}, {"branch": 3, "at": "q = (0, 0, 1/13)", "equivalent_wavevectors": 2, "frequency_cm-1": 16, "speed_km_per_s": 3.1, "lifetime_ps": 48, "percent_of_heat": 2.6}, {"branch": 3, "at": "q = (1/9, 0, 1/13)", "equivalent_wavevectors": 12, "frequency_cm-1": 22, "speed_km_per_s": 3.1, "lifetime_ps": 10, "percent_of_heat": 2.5}, {"branch": 1, "at": "q = (1/9, 0, 0)", "equivalent_wavevectors": 6, "frequency_cm-1": 8, "speed_km_per_s": 1.6, "lifetime_ps": 60, "percent_of_heat": 2.4}, {"branch": 3, "at": "q = (1/9, 0, 2/13)", "equivalent_wavevectors": 12, "frequency_cm-1": 35, "speed_km_per_s": 2.9, "lifetime_ps": 13, "percent_of_heat": 2.3}, {"branch": 3, "at": "q = (1/9, 1/9, 1/13)", "equivalent_wavevectors": 12, "frequency_cm-1": 30, "speed_km_per_s": 2.8, "lifetime_ps": 9.3, "percent_of_heat": 1.6}, {"branch": 3, "at": "q = (2/9, 0, 1/13)", "equivalent_wavevectors": 12, "frequency_cm-1": 33, "speed_km_per_s": 2.7, "lifetime_ps": 11, "percent_of_heat": 1.6}], "heat_capacity_weighted_anharmonic_linewidth_percent_of_frequency": 3.7, "that_linewidth_without_four_phonon_scattering_percent": 2.3, "cubic_forces_at_classical_thermal_displacements_percent_of_harmonic": 29, "four_phonon_percent_of_heat_carrying_phonons_scattering": 19, "tunnelling_percent_of_conductivity": 9}, "structure": {"cell": {"a": 8.6, "c": 5.125}, "sites": [["Na", "3f", 0.2404, 0, 0], ["Ba", "3g", 0.5811, 0, 0.5], ["Bi", "1b", 0, 0, 0.5], ["Bi", "2c", "1/3", "2/3", 0]], "relaxed_in": "r²SCAN+rVV10", "starting_structure": "a measured one from the Crystallography Open Database"}, "ground_state": {"method": "r²SCAN+rVV10", "program": "dft", "energy_above_hull_meV_per_atom": 0, "magnetic_order": "none"}, "notes_on_the_results": {"notes": ["The conductivity would be 27% higher without four-phonon scattering, and unchanged in the relaxation-time approximation.", "Our own correction for the longest sound waves, which phono3py's mesh samples poorly, gives 8% of the conductivity.", "The grains' walls are taken to scatter every phonon. The conductivity in grains includes 0.09 W/(m K) of tunnelling, which was calculated again with the walls' scattering added to the modes' widths. The values by axis within one grain include tunnelling.", "Tunnelling isn't calculated again for the mean values without four-phonon scattering and with one isotope of each element, but is held at 0.09 W/(m K).", "By the fitted force constants, the lowest optical mode at Γ is 56 cm⁻¹, moving the atoms mostly along c, with 94% of its kinetic energy on Bi (70% on Bi1 and 24% on Bi2); and the lowest mode of the waves that double the cell, at M, is 30 cm⁻¹, moving the atoms mostly perpendicular to c, with 53% of its kinetic energy on Bi (34% on Bi2 and 19% on Bi1) and 44% on Ba. Under 40 cm⁻¹ the fit can be off by tens of cm⁻¹, and can hide a weak instability. A mode can be low because its atoms are heavy, so these shares needn't show which atom is held most loosely.", "A separate calculation of its harmonic spectrum, by frozen waves, found no imaginary mode at its own wavevectors."]}, "run_times": {"this_property": ["Drawing of randomly displaced supercells: 1 s on 4 vCPUs (AMD EPYC).", "r²SCAN+rVV10 single point, 104 runs: from 7 s (36 atoms, 4 k-points) to 21 s (45 atoms, 8 k-points) on 16 vCPUs (AMD EPYC), summing to 20 min.", "r²SCAN DFPT permittivity and Born charges with their ground state (9 atoms, 96 k-points, further k-points of its own for the field's response): 31 s on 16 vCPUs (AMD EPYC).", "phono3py and FourPhonon, phonon Boltzmann transport with three-phonon scattering and randomly sampled four-phonon processes, after a fit of force constants to given forces (9 atoms, 1,053 three-phonon q-points): 3.0 min on 16 vCPUs (AMD EPYC).", "Together these used 6.3 vCPU-hours."]}}